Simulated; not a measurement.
{"formula": "ScRhPdZn", "space_group": "F-43m", "property": "optical response and colour of a metal", "method": {"name": "r²SCAN", "program": "dft", "known_error": "In our tests on 21 metals, its reflectance near 633 nm missed the measured one by 4 percentage points in the median, but by 19 to 28 in copper, TiN and AuAl₂, and in an earlier test by 38 in VN."}, "notes": ["The spectrum is that of independent particles, without local fields or spin–orbit coupling. The free electrons' damping isn't calculated, but taken as 0.1 eV. The transitions between bands are smeared by 0.1 eV, and their lifetimes, which would smooth peaks and dips, are left out.", "A reflectance is a flat surface's at normal incidence, and the colour is that of its mirror reflection in daylight. They and ε are means over polarisations. The film is free-standing and has that mean ε, and the sunlight is AM1.5G. The sphere is far smaller than the wavelength, and a value for a range is a mean over photon energy. The dip is the lowest clear local minimum from 390 to 750 nm, and its place is only rough.", "The lowest plasmon is taken as the first energy at which ε₁ rises through zero with an ε₂ under 2, or under 5 if that zero is sharp. The strongest peak of energy loss can lie far higher. Over 8 eV ε₁ often grazes zero, so the plasmon can be many eV wide, and another zero could have counted. Its energy hasn't been tested against measurement."], "values": {"unscreened_plasma_energy_of_free_electrons_eV": 3.98, "lowest_plasmon_eV": 12.92, "interband_onset_eV": null, "reflectance_percent": {"450 nm": 45, "550 nm": 52, "633 nm": 55, "650 nm": 56}, "permittivity_at_633_nm": {"ε1": -3.7, "ε2": 16}, "dip_in_reflectance": {"wavelength_nm": 390, "reflectance_percent": 37}, "interband_ε2": {"0.5 eV": 76, "0.75 eV": 41, "1 eV": 33, "1.25 eV": 32, "1.5 eV": 25, "2 eV": 16, "3 eV": 9.6, "5 eV": 12}, "plasmonic_quality_−ε1/ε2_at_633_nm": 0.23, "colour_CIELAB": {"L*": 77, "a*": 1, "b*": 7, "C*": 7}, "sunlight_absorbed_by_an_opaque_piece_percent": 41, "daylight_through_a_10_nm_film_percent": 31, "absorption_of_a_small_sphere_in_water_um2_per_um3": {"400 to 700 nm": 20, "700 to 1350 nm": 5.3}, "mean_interband_ε2_from_800_to_2500_nm": 38}, "structure": {"cell": {"a": 6.234}, "sites": [["Sc", "4a", 0, 0, 0], ["Rh", "4c", 0.25, 0.25, 0.25], ["Pd", "4d", 0.75, 0.75, 0.75], ["Zn", "4b", 0.5, 0.5, 0.5]], "relaxed_in": "r²SCAN", "starting_structure": "a calculated one from the Open Quantum Materials Database"}, "ground_state": {"method": "r²SCAN", "program": "dft", "energy_above_hull_meV_per_atom": 7, "magnetic_order": "none"}, "notes_on_the_results": {"notes": ["The mean ε₁ first rises through zero at 2.91 eV, but with an ε₂ of 10 that is too damped to count as a plasmon. The lowest zero that is sharp, or has little loss, is the plasmon at 12.92 eV.", "Up to 8 eV, the mean ε₂ of the transitions between bands has local peaks of 14 at 3.8 eV, 13 at 4.8 eV and 5.7 at 6.8 eV. It is already over 1 at 0.3 eV, the lowest energy that is looked at, so no onset is given. A clear window, in which it stays under 1 just above the plasmon, is looked for only where the plasmon lies under 5 eV.", "Between 0.5 and 5 eV, a small sphere of it in water absorbs with its most prominent peak at 4.21 eV, where its cross-section for each volume is 42 μm² per μm³ and ε is −0.08 + 9.6i. The sphere's plasmon needs ε₁ near −3.5 and a small ε₂."]}, "run_times": {"this_property": ["r²SCAN single point with independent-particle optics (4 atoms, 1,024 k-points, 65 bands, k·p interpolation between the k-points): 23 s on 4 vCPUs (AMD EPYC)."]}}